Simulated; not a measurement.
{"formula": "La7Co2In3", "space_group": "Cmmm", "property": "orbital make-up of the electronic states", "method": {"name": "r²SCAN, with Löwdin's projections of the states", "program": "our DFT code", "known_error": "In our tests on 61 crystals, our DFT code and VASP agreed within 0.05 eV on a centre and 1 point on a share nine times in ten, but another choice of orbitals often changes a share by 10 to 60% of itself, and typically moves a centre by 0.1 eV, or by 0.3 for an early metal's d and 0.7 for a metal's p."}, "notes": ["Our DFT code projects the states on free atoms' orbitals, made orthogonal by Löwdin's method, and our own script averages over energy, so counts and shares are approximate.", "A shell's centre is the mean energy of the middle 80% of its filled states, over all its element's atoms, and its marks are the means around their 10% and 90% points. Its count includes its share of the bonds, so a formally empty shell has one too.", "Energies are from the Fermi level, and states are counted down to −12 eV, or −17 for La 5d, In 5s and In 5p. A shell may have gaps between its marks, so its centre is a mean and needn't be a level. Weight in a distant band can pull a mark far out, and the centre too.", "Densities of states are of both spins, and are converged to about 5%, except beside narrow peaks and in dips. Those at the Fermi level are averaged over about 0.1 eV, so beside a steep edge they take in its tail.", "The rest of the states lies in shells that aren't named, such as most elements' outer s, or in no orbital, as between the atoms. Most metals' empty p shells aren't projected on, so their neighbours' counts and shares take in part of that weight.", "The d shell of La is wide enough to take in part of the neighbours' states, so its weight in the filled states and at the Fermi level can be too high.", "The f shell of La is empty in the free atom, so its count is mixed in from other states, and its weight in the filled states and at the Fermi level depends much on the projection.", "These states are calculated without spin–orbit coupling, which would split In 5p.", "The remaining notes are on the crystal's structure and ground state.", "r²SCAN puts the magnetic metals Cr, Fe and Co too low in energy beside many of their compounds, so one that has been made can seem unstable, most of all where that element is among its competing phases."], "structure": {"cell": {"a": 5.146, "b": 26.375, "c": 5.284}, "sites": [["La", "2a", 0, 0, 0], ["La", "4i", 0, 0.2083, 0], ["La", "4i", 0, 0.3974, 0], ["La", "4j", 0, 0.0969, 0.5], ["Co", "4i", 0, 0.1022, 0], ["In", "2c", 0.5, 0, 0.5], ["In", "4j", 0, 0.2938, 0.5]], "relaxed_in": "r²SCAN", "starting_structure": "a calculated one from the Alexandria database"}, "values": {"filled_shells": {"La 5d": {"electrons_per_atom": 2.2, "centre_eV": -1.72, "lower_mark_eV": -3.9, "upper_mark_eV": -0.3}, "La 4f": {"electrons_per_atom": 0.2, "centre_eV": -1.35, "lower_mark_eV": -2.6, "upper_mark_eV": -0.2}, "Co 3d": {"electrons_per_atom": 7.9, "centre_eV": -2.27, "lower_mark_eV": -2.8, "upper_mark_eV": -1.4}, "In 5s": {"electrons_per_atom": 1.2, "centre_eV": -5.11, "lower_mark_eV": -6.1, "upper_mark_eV": -3.9}, "In 5p": {"electrons_per_atom": 2.2, "centre_eV": -1.19, "lower_mark_eV": -2.8, "upper_mark_eV": -0.4}}, "states_at_the_fermi_level_per_eV_per_atom": 0.71, "mean_states_per_eV_per_atom_in_ranges_from_the_fermi_level": {"−1.5 to 0 eV": 0.89, "−0.3 to 0 eV": 0.73, "0 to 0.3 eV": 0.8, "0 to 1.5 eV": 1.1}, "shares_at_the_fermi_level_percent": {"La 5d": 61, "In 5p": 13, "La 4f": 8, "Co 3d": 7, "In 5s": 1, "the rest": 10}, "states_at_the_fermi_level_per_eV_per_atom_of_its_element": {"La 5d": 0.75, "La 4f": 0.1, "Co 3d": 0.29, "In 5s": 0.017, "In 5p": 0.37}}, "ground_state": {"method": "r²SCAN", "program": "our DFT code", "energy_above_hull_meV_per_atom": 55, "magnetic_order": "none"}, "notes_on_the_results": {"notes": ["Within 1.5 eV of the Fermi level the density of states, per eV and atom and averaged over about 0.1 eV, is highest (1.62) at +1.15 eV. Within 1.5 eV of the Fermi level it is lowest (0.71) at the Fermi level."]}, "run_times": {"this_property": ["Our DFT code, r²SCAN single point with density of states (12 atoms, 7×7×7 k-mesh, 13×13×13 k-mesh for the density of states): 91 s on 16 vCPUs (AMD EPYC)."]}}